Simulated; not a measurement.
{"subject": "Diffusion of Li along the Σ3 (111)[1-10] symmetric tilt boundary of Cu (fcc)", "series": ["Solutes and the host's own atoms diffusing along the Σ3 (111)[1-10] symmetric tilt boundary of Cu (fcc), in which the moving element changes", "Diffusion of Li along grain boundaries of Cu (fcc), in which the boundary changes", "Diffusion of Li along the Σ3 (111)[1-10] symmetric tilt boundary of metals, in which the host changes"], "method": "Plane-wave PAW r²SCAN, at a cutoff of 450 eV, with no spin–orbit coupling, zero-point energy, tunnelling or entropy. The periodic cell has 144 sites and one defect, 8.8 Å from its images. Its size is fixed, as are the atoms at its second boundary, 12.4 Å away. The perfect crystal's cell has 108 sites, and meshes that are about as dense. A learned potential proposed the defect's forms and the hops between them, some of several atoms at once, within about 4.5 Å of the boundary. An optimiser of ours then relaxed on r²SCAN's forces the forms that might be lowest, and the forms and saddles of the lowest routes, aiming at 0.03 eV/Å, on 6 k-points and with a Gaussian smearing of 0.25 eV. Those runs had no spin. Hops in which atoms pass from site to site in a ring round the cell were left out. Each relaxed hop was traced from end to end, in steps that move no atom by more than about 1 Å, so a short one may have no points but its ends and its top. No frequencies were calculated. Each energy is a single point on 35 k-points, with a search for lower electronic states, extrapolated from a smearing of 0.15 eV. There the program solves a few k-points and interpolates to the rest, and the search's trials take a coarser mesh. The other methods are such single points on r²SCAN's deciding structures, on 35 k-points, scaled to their own volume of Cu: PBEsol (360 eV, lengths × 0.9964) and RPBE (360 eV, lengths × 1.0269). Lengths, charges and moments are r²SCAN's. A route is a chain of hops that carries Li on without end, at least partly along the named direction, and its migration barrier is its highest point over that defect's lowest form. A guest and its vacancy or extra atom travel together, within about half the cell's width, so routes on which they part are left out. Each activation energy counts from the lowest state in its own cell, so where the boundary binds the mover it can have a higher one than the crystal and still carry more. An activation energy adds the cost of forming that defect from the lowest state of Li in the same cell, with the host's atoms taken from or given to the perfect crystal.", "known_errors": "In random cases without a gap, a second search, twice as hard and on another potential, changed the easiest direction's value by 0.03 eV on average (2% of the mean value), and by over 0.1 eV in 4 of 32, and the other direction's by 0.02 eV on average (1% of the mean value), and by over 0.1 eV in 3 of 32. In tests, mostly of metals' grain boundaries, a new search in a cell of about twice the area changed the easiest direction's value by 0.15 eV on average (8% of the mean value), and by over 0.1 eV in 7 of 12, and the other direction's by 0.13 eV on average (6% of the mean value), and by over 0.1 eV in 3 of 11. One ordered boundary or interface at 0 K isn't a real one, which is more disordered and has many routes.", "lab_check": "This sort missed its lab check, of activation energies in metals. Differences between guests in one metal were off by 0.41 eV, or 148% of their measured size. Differences between metals' self-diffusion were off by 0.50 eV, or 54% of their measured size. Most guests' measurements are of the triple product, which includes segregation, and were compared with the route's top over the guest in the perfect crystal. The median of three of our higher-energy boundaries stood for a polycrystal. Each was taken in its easiest direction, though a real polycrystal needs the harder ones too.", "clean_boundary": {"method": "r²SCAN", "crystal": "fcc", "sigma": 3, "disorientation_deg": 60.0, "energy_J_m2": 0.024, "excess_volume_A": -0.0, "work_of_separation_J_m2": 3.15, "roomiest_hole_radius_A": 1.79, "roomiest_hole_radius_in_the_bulk_A": 1.79, "repeat_in_coincidence_cells": 1, "found_by": "A search of 3,379 trials on interatomic potentials, ranked by the learned PET-MAD, varied the grains' slide, the boundary's number of atoms and its repeat, at the crystal's composition. r²SCAN relaxed the lowest candidates, and this is the lowest of those that ended soundly, or the simplest that ties with it."}, "in_the_perfect_crystal": [{"defect": "Li on a site", "searched": {"PET-MAD": {"starts": 5, "forms": 1}, "r²SCAN": {"forms": 1}}, "forms": [{"form": "A", "Li": {"neighbours_A": {"Cu": [2.54, 2.54, 2.54, 2.54, 2.54, 2.54, 2.54, 2.54, 2.54, 2.54, 2.54, 2.54]}, "next_atom_beyond_those_A": 3.56, "Voronoi_volume_A3": 11.6, "from_the_nearest_Cu_site_A": 0.0, "Bader_charge_e": 0.84}, "over_the_lowest_form_eV": {"r²SCAN": 0.0}}], "lowest_form_over_the_lowest_state_of_Li_here_eV": {"r²SCAN": 0.0, "PBEsol": 0.0, "RPBE": 0.0}}, {"defect": "Li in place of Cu, with one Cu vacancy", "searched": {"PET-MAD": {"starts": 20, "forms": 9, "paths": 26}, "r²SCAN": {"forms": 9, "paths": 2, "further_tops_looked_at": 8}}, "forms": [{"form": "A", "Li": {"neighbours_A": {"Cu": [2.5, 2.5, 2.5, 2.5, 2.53, 2.53, 2.59, 2.59, 2.59, 2.59, 2.65]}, "next_atom_beyond_those_A": 3.43, "Voronoi_volume_A3": 12.8, "from_the_nearest_Cu_site_A": 0.14, "Bader_charge_e": 0.84}, "emptiest_Cu_site_before_it_was_emptied": {"neighbours_A": {"Cu": [2.53, 2.53, 2.53, 2.53, 2.53, 2.53, 2.53, 2.53, 2.53, 2.53, 2.53, 2.53]}, "next_atom_beyond_those_A": 3.58, "Voronoi_volume_A3": 11.4}, "nearest_atom_to_that_site_now_A": 2.39, "Li_to_that_A": 2.39, "over_the_lowest_form_eV": {"r²SCAN": 0.0}}, {"form": "B", "Li": {"neighbours_A": {"Cu": [2.53, 2.53, 2.53, 2.53, 2.54, 2.54, 2.54, 2.54, 2.54, 2.54, 2.55, 2.56]}, "next_atom_beyond_those_A": 3.55, "Voronoi_volume_A3": 11.6, "from_the_nearest_Cu_site_A": 0.02, "Bader_charge_e": 0.84}, "emptiest_Cu_site_before_it_was_emptied": {"neighbours_A": {"Cu": [2.53, 2.53, 2.53, 2.53, 2.53, 2.53, 2.53, 2.53, 2.53, 2.53, 2.53, 2.53]}, "next_atom_beyond_those_A": 3.58, "Voronoi_volume_A3": 11.4}, "nearest_atom_to_that_site_now_A": 2.48, "Li_to_that_A": 5.04, "over_the_lowest_form_eV": {"r²SCAN": 0.02}}, {"form": "C", "Li": {"neighbours_A": {"Cu": [2.54, 2.54, 2.54, 2.54, 2.54, 2.54, 2.54, 2.54, 2.54, 2.54, 2.54, 2.54]}, "next_atom_beyond_those_A": 3.56, "Voronoi_volume_A3": 11.6, "from_the_nearest_Cu_site_A": 0.01, "Bader_charge_e": 0.84}, "emptiest_Cu_site_before_it_was_emptied": {"neighbours_A": {"Cu": [2.53, 2.53, 2.53, 2.53, 2.53, 2.53, 2.53, 2.53, 2.53, 2.53, 2.53, 2.53]}, "next_atom_beyond_those_A": 3.58, "Voronoi_volume_A3": 11.4}, "nearest_atom_to_that_site_now_A": 2.5, "Li_to_that_A": 6.19, "over_the_lowest_form_eV": {"r²SCAN": 0.04}}, {"form": "D", "Li": {"neighbours_A": {"Cu": [2.53, 2.53, 2.54, 2.54, 2.54, 2.54, 2.54, 2.54, 2.54, 2.55, 2.55, 2.55]}, "next_atom_beyond_those_A": 3.55, "Voronoi_volume_A3": 11.6, "from_the_nearest_Cu_site_A": 0.01, "Bader_charge_e": 0.84}, "emptiest_Cu_site_before_it_was_emptied": {"neighbours_A": {"Cu": [2.53, 2.53, 2.53, 2.53, 2.53, 2.53, 2.53, 2.53, 2.53, 2.53, 2.53, 2.53]}, "next_atom_beyond_those_A": 3.58, "Voronoi_volume_A3": 11.4}, "nearest_atom_to_that_site_now_A": 2.49, "Li_to_that_A": 4.37, "over_the_lowest_form_eV": {"r²SCAN": 0.04}}], "lowest_form_over_the_lowest_state_of_Li_here_eV": {"r²SCAN": 1.12, "PBEsol": 1.21, "RPBE": 0.97}, "main_hops": [{"hop": 1, "between_forms": ["A", "A"], "atoms_that_move_A": [["Li", 2.26]], "Li_at_the_top": {"neighbours_A": {"Cu": [2.33, 2.33, 2.33, 2.33, 2.76, 2.76, 2.77, 2.77]}, "next_atom_beyond_those_A": 3.29, "Voronoi_volume_A3": 14.5, "Bader_charge_e": 0.85}, "top_over_its_two_ends_eV": {"r²SCAN": [0.29, 0.29]}, "top_over_the_lowest_form_eV": {"r²SCAN": 0.29}}, {"hop": 2, "between_forms": ["A", "D"], "atoms_that_move_A": [["Cu", 2.46]], "Cu_at_the_top": {"neighbours_A": {"Cu": [2.33, 2.33, 2.33, 2.34, 2.7, 2.73, 2.73, 2.74]}, "next_atom_beyond_those_A": 3.2, "Voronoi_volume_A3": 14.3, "Bader_charge_e": 0.06}, "top_over_its_two_ends_eV": {"r²SCAN": [0.77, 0.73]}, "top_over_the_lowest_form_eV": {"r²SCAN": 0.77}}], "lowest_route_in_any_direction": {"hops_in_a_repeat": 7, "repeat_A": 2.53, "highest_hop": 2, "migration_barrier_eV": {"r²SCAN": 0.77, "PBEsol": 0.78, "RPBE": 0.66}}}, {"defect": "Li as an interstitial, or on a site beside an interstitial Cu atom", "not_calculated": "The learned potential put this defect's forms, and any routes that it found, over 1 eV above another's."}], "at_the_boundary": [{"defect": "Li on a site", "searched": {"PET-MAD": {"starts": 15, "forms": 3}, "r²SCAN": {"forms": 3}}, "forms": [{"form": "A", "Li": {"height_A": 0.0, "neighbours_A": {"Cu": [2.53, 2.54, 2.54, 2.54, 2.54, 2.54, 2.54, 2.54, 2.54, 2.54, 2.54, 2.54]}, "next_atom_beyond_those_A": 3.56, "Voronoi_volume_A3": 11.6, "from_the_nearest_Cu_site_A": 0.02, "Bader_charge_e": 0.84}, "over_the_lowest_form_eV": {"r²SCAN": 0.0}}, {"form": "B", "Li": {"height_A": 2.06, "neighbours_A": {"Cu": [2.54, 2.54, 2.54, 2.54, 2.54, 2.54, 2.54, 2.54, 2.54, 2.54, 2.54, 2.54]}, "next_atom_beyond_those_A": 3.56, "Voronoi_volume_A3": 11.6, "from_the_nearest_Cu_site_A": 0.01, "Bader_charge_e": 0.84}, "over_the_lowest_form_eV": {"r²SCAN": 0.01}}], "lowest_form_over_the_lowest_state_of_Li_here_eV": {"r²SCAN": 0.0, "PBEsol": 0.0, "RPBE": 0.0}}, {"defect": "Li in place of Cu, with one Cu vacancy", "searched": {"PET-MAD": {"starts": 59, "forms": 31, "paths": 121}, "r²SCAN": {"forms": 25, "paths": 3, "further_tops_looked_at": 20}}, "forms": [{"form": "A", "Li": {"height_A": 0.0, "neighbours_A": {"Cu": [2.54, 2.54, 2.54, 2.54, 2.54, 2.54, 2.54, 2.54, 2.54, 2.57, 2.57, 2.57]}, "next_atom_beyond_those_A": 3.55, "Voronoi_volume_A3": 11.7, "from_the_nearest_Cu_site_A": 0.02, "Bader_charge_e": 0.84}, "emptiest_Cu_site_before_it_was_emptied": {"height_A": 0.0, "neighbours_A": {"Cu": [2.53, 2.53, 2.53, 2.53, 2.53, 2.53, 2.53, 2.53, 2.53, 2.53, 2.53, 2.53]}, "next_atom_beyond_those_A": 3.58, "Voronoi_volume_A3": 11.4}, "nearest_atom_to_that_site_now_A": 2.48, "Li_to_that_A": 5.04, "over_the_lowest_form_eV": {"r²SCAN": 0.0}}, {"form": "B", "Li": {"height_A": 2.06, "neighbours_A": {"Cu": [2.54, 2.54, 2.54, 2.54, 2.54, 2.54, 2.54, 2.54, 2.54, 2.57, 2.57, 2.57]}, "next_atom_beyond_those_A": 3.55, "Voronoi_volume_A3": 11.7, "from_the_nearest_Cu_site_A": 0.01, "Bader_charge_e": 0.84}, "emptiest_Cu_site_before_it_was_emptied": {"height_A": 2.07, "neighbours_A": {"Cu": [2.53, 2.53, 2.53, 2.53, 2.53, 2.53, 2.53, 2.53, 2.53, 2.53, 2.53, 2.53]}, "next_atom_beyond_those_A": 3.57, "Voronoi_volume_A3": 11.4}, "nearest_atom_to_that_site_now_A": 2.48, "Li_to_that_A": 5.05, "over_the_lowest_form_eV": {"r²SCAN": 0.01}}, {"form": "C", "Li": {"height_A": 0.0, "neighbours_A": {"Cu": [2.5, 2.5, 2.5, 2.5, 2.53, 2.53, 2.59, 2.59, 2.59, 2.6, 2.64]}, "next_atom_beyond_those_A": 3.44, "Voronoi_volume_A3": 12.8, "from_the_nearest_Cu_site_A": 0.11, "Bader_charge_e": 0.84}, "emptiest_Cu_site_before_it_was_emptied": {"height_A": 0.0, "neighbours_A": {"Cu": [2.53, 2.53, 2.53, 2.53, 2.53, 2.53, 2.53, 2.53, 2.53, 2.53, 2.53, 2.53]}, "next_atom_beyond_those_A": 3.58, "Voronoi_volume_A3": 11.4}, "nearest_atom_to_that_site_now_A": 2.42, "Li_to_that_A": 2.42, "over_the_lowest_form_eV": {"r²SCAN": 0.03}}], "lowest_form_over_the_lowest_state_of_Li_here_eV": {"r²SCAN": 1.1, "PBEsol": 1.2, "RPBE": 0.94}, "main_hops": [{"hop": 1, "between_forms": ["C", "C"], "atoms_that_move_A": [["Li", 2.3]], "Li_at_the_top": {"height_A": 0.0, "neighbours_A": {"Cu": [2.27, 2.35, 2.35, 2.37, 2.73, 2.73, 2.73, 2.73]}, "next_atom_beyond_those_A": 3.24, "Voronoi_volume_A3": 14.4, "Bader_charge_e": 0.85}, "top_over_its_two_ends_eV": {"r²SCAN": [0.31, 0.31]}, "top_over_the_lowest_form_eV": {"r²SCAN": 0.34}}, {"hop": 2, "between_forms": ["one that isn't listed", "C"], "atoms_that_move_A": [["Cu", 2.47]], "Cu_at_the_top": {"height_A": 0.0, "neighbours_A": {"Cu": [2.27, 2.36, 2.36, 2.38, 2.65, 2.65, 2.69, 2.69]}, "next_atom_beyond_those_A": 3.13, "Voronoi_volume_A3": 14.2, "Bader_charge_e": 0.05}, "top_over_the_lowest_form_eV": {"r²SCAN": 0.73}}, {"hop": 3, "between_forms": ["A", "C"], "atoms_that_move_A": [["Cu", 2.45]], "Cu_at_the_top": {"height_A": 0.0, "neighbours_A": {"Cu": [2.27, 2.35, 2.35, 2.38, 2.66, 2.66, 2.66, 2.66]}, "next_atom_beyond_those_A": 3.22, "Voronoi_volume_A3": 14.2, "Bader_charge_e": 0.06}, "top_over_its_two_ends_eV": {"r²SCAN": [0.75, 0.72]}, "top_over_the_lowest_form_eV": {"r²SCAN": 0.75}}], "lowest_route_along_[1-10]": {"hops_in_a_repeat": 10, "repeat_A": {"[1-10]": 1.26, "[11-2]": 2.19}, "highest_hop": 3, "migration_barrier_eV": {"r²SCAN": 0.75, "PBEsol": 0.76, "RPBE": 0.64}}, "lowest_route_along_[11-2]": {"hops_in_a_repeat": 10, "repeat_A": {"[1-10]": 1.26, "[11-2]": 2.19}, "highest_hop": 3, "migration_barrier_eV": {"r²SCAN": 0.75, "PBEsol": 0.76, "RPBE": 0.64}}}, {"defect": "Li as an interstitial, or on a site beside an interstitial Cu atom", "searched": {"PET-MAD": {"starts": 107, "forms": 28, "paths": 473}, "r²SCAN": {"forms": 4, "paths": 6, "further_tops_looked_at": 32}}, "forms": [{"form": "A", "Li": {"height_A": 1.12, "neighbours_A": {"Cu": [1.98, 2.06, 2.07, 2.16, 2.16, 2.3]}, "next_atom_beyond_those_A": 2.56, "Voronoi_volume_A3": 9.0, "from_the_nearest_Cu_site_A": 1.38, "Bader_charge_e": 0.79}, "over_the_lowest_form_eV": {"r²SCAN": 0.0}}, {"form": "B", "Li": {"height_A": 1.12, "neighbours_A": {"Cu": [1.98, 2.05, 2.08, 2.13, 2.17, 2.29]}, "next_atom_beyond_those_A": 2.59, "Voronoi_volume_A3": 9.0, "from_the_nearest_Cu_site_A": 1.37, "Bader_charge_e": 0.79}, "over_the_lowest_form_eV": {"r²SCAN": 0.0}}, {"form": "C", "Li": {"height_A": 2.91, "neighbours_A": {"Cu": [1.98, 2.08, 2.09, 2.14, 2.15, 2.31]}, "next_atom_beyond_those_A": 2.64, "Voronoi_volume_A3": 9.1, "from_the_nearest_Cu_site_A": 1.29, "Bader_charge_e": 0.79}, "over_the_lowest_form_eV": {"r²SCAN": 0.03}}, {"form": "D", "Li": {"height_A": 3.14, "neighbours_A": {"Cu": [1.99, 2.05, 2.07, 2.15, 2.17, 2.27]}, "next_atom_beyond_those_A": 2.6, "Voronoi_volume_A3": 9.0, "from_the_nearest_Cu_site_A": 1.42, "Bader_charge_e": 0.79}, "over_the_lowest_form_eV": {"r²SCAN": 0.04}}], "lowest_form_over_the_lowest_state_of_Li_here_eV": {"r²SCAN": 2.85, "PBEsol": 2.9, "RPBE": 2.59}, "main_hops": [{"hop": 1, "between_forms": ["A", "B"], "atoms_that_move_A": [["Li", 0.77]], "Li_at_the_top": {"height_A": 1.07, "neighbours_A": {"Cu": [2.01, 2.04, 2.05, 2.17, 2.17, 2.2]}, "next_atom_beyond_those_A": 2.63, "Voronoi_volume_A3": 9.0, "Bader_charge_e": 0.79}, "top_over_its_two_ends_eV": {"r²SCAN": [0.02, 0.02]}, "top_over_the_lowest_form_eV": {"r²SCAN": 0.02}}, {"hop": 2, "between_forms": ["A", "B"], "atoms_that_move_A": [["Li", 2.9]], "Li_at_the_top": {"height_A": 0.82, "neighbours_A": {"Cu": [1.95, 1.98, 2.2, 2.21, 2.35, 2.37]}, "next_atom_beyond_those_A": 2.69, "Voronoi_volume_A3": 9.5, "Bader_charge_e": 0.8}, "top_over_its_two_ends_eV": {"r²SCAN": [0.12, 0.12]}, "top_over_the_lowest_form_eV": {"r²SCAN": 0.12}}], "lowest_route_along_[1-10]": {"hops_in_a_repeat": 2, "repeat_A": {"[1-10]": 1.26, "[11-2]": 2.19}, "highest_hop": 2, "migration_barrier_eV": {"r²SCAN": 0.12, "PBEsol": 0.13, "RPBE": 0.1}}, "lowest_route_along_[11-2]": {"hops_in_a_repeat": 2, "repeat_A": {"[1-10]": 1.26, "[11-2]": 2.19}, "highest_hop": 2, "migration_barrier_eV": {"r²SCAN": 0.12, "PBEsol": 0.13, "RPBE": 0.1}}}], "result": {"in the perfect crystal": {"carried_in_r²SCAN_by": "Li in place of Cu, with one Cu vacancy", "activation_energy_eV": {"r²SCAN": 1.89, "PBEsol": 2.0, "RPBE": 1.63}}, "along [1-10]": {"carried_in_r²SCAN_by": "Li in place of Cu, with one Cu vacancy", "activation_energy_eV": {"r²SCAN": 1.85, "PBEsol": 1.96, "RPBE": 1.58}}, "along [11-2]": {"carried_in_r²SCAN_by": "Li in place of Cu, with one Cu vacancy", "activation_energy_eV": {"r²SCAN": 1.85, "PBEsol": 1.96, "RPBE": 1.58}}, "segregation_energy_eV_negative_if_bound": {"r²SCAN": -0.01, "PBEsol": -0.01, "RPBE": -0.01}, "easiest_top_over_the_lowest_state_in_the_perfect_crystal_eV": {"r²SCAN": 1.84, "PBEsol": 1.95, "RPBE": 1.57}, "easiest_direction_less_the_perfect_crystal_eV": {"r²SCAN": -0.04, "PBEsol": -0.04, "RPBE": -0.05}, "agreement": "In r²SCAN, PBEsol and RPBE the difference is within 0.05 eV of zero.", "with_the_segregation_energy_counted": {"about": "That difference plus the segregation energy is the change in the activation energy of the flux of Li, while it's dilute and in equilibrium with the perfect crystal. A strongly bound one soon fills its sites, and then gains less.", "easiest_direction_less_the_perfect_crystal_eV": {"r²SCAN": -0.05, "PBEsol": -0.04, "RPBE": -0.05}, "agreement": "In r²SCAN, PBEsol and RPBE the difference is within 0.05 eV of zero."}, "log10_rates": {"about": "The common logarithm of (kT/h) exp(−E/kT), per second, with that activation energy as E. The prefactor is assumed, and entropies and correlation are left out, so it may be off by a few powers of ten.", "at_100_C": {"easiest direction": {"r²SCAN": -12.1, "PBEsol": -13.6, "RPBE": -8.4, "spread": 5.2}, "perfect crystal": {"r²SCAN": -12.6, "PBEsol": -14.1, "RPBE": -9.1, "spread": 5.0}}, "at_400_C": {"easiest direction": {"r²SCAN": -0.7, "PBEsol": -1.5, "RPBE": 1.3, "spread": 2.8}, "perfect crystal": {"r²SCAN": -1.0, "PBEsol": -1.8, "RPBE": 0.9, "spread": 2.7}}}}, "structures": {"of": "Li in place of Cu, with one Cu vacancy, at the boundary, relaxed in r²SCAN", "cell_A": [[7.5851, -4.3793, 0.0], [7.5851, 4.3793, 0.0], [0.0, 0.0, 24.7719]], "boundary_at_z_A": 12.39, "symbols": "Cu Cu Cu Cu Cu Cu Cu Cu Cu Cu Cu Cu Cu Cu Cu Cu Cu Cu Cu Cu Cu Cu Cu Cu Cu Cu Cu Cu Cu Cu Cu Cu Cu Cu Cu Cu Cu Cu Cu Cu Cu Cu Cu Cu Cu Cu Cu Cu Cu Cu Cu Cu Cu Cu Cu Cu Cu Cu Cu Cu Cu Cu Cu Cu Cu Cu Cu Cu Cu Cu Cu Cu Cu Cu Cu Cu Cu Cu Cu Cu Cu Cu Cu Cu Cu Cu Cu Cu Cu Cu Cu Cu Cu Cu Cu Cu Cu Cu Cu Cu Cu Cu Cu Cu Cu Cu Cu Cu Cu Cu Cu Cu Cu Cu Cu Cu Cu Cu Cu Cu Cu Cu Cu Cu Cu Cu Cu Cu Cu Cu Cu Cu Cu Cu Cu Cu Cu Cu Cu Cu Cu Cu Li", "lowest_form_A": [[1.26, 0.0, 0.0], [3.79, -0.0, 0.0], [5.06, 2.19, 0.0], [5.06, -2.19, 0.0], [6.32, -0.0, 0.0], [7.58, 2.19, 0.0], [7.58, -2.19, 0.0], [8.85, 0.0, 0.0], [10.11, 2.19, 0.0], [10.11, -2.19, 0.0], [11.38, -0.0, 0.0], [13.91, -0.0, 0.0], [1.26, 1.46, 2.07], [2.53, 0.73, 4.13], [1.26, 0.0, 6.2], [1.26, 1.46, 8.26], [2.53, 0.73, 10.32], [2.53, 0.74, 14.46], [1.26, 1.46, 16.51], [1.26, 0.0, 18.58], [2.53, 0.73, 20.64], [1.26, 1.46, 22.7], [3.79, 1.46, 2.07], [5.05, 0.73, 4.14], [3.79, 0.0, 6.2], [3.8, 1.46, 8.26], [5.06, 0.73, 10.35], [3.82, 0.02, 12.39], [5.07, 0.73, 14.43], [3.8, 1.46, 16.52], [3.79, 0.0, 18.57], [5.05, 0.73, 20.64], [3.79, 1.46, 22.7], [5.06, 3.65, 2.07], [6.32, 2.92, 4.14], [5.06, 2.19, 6.2], [5.05, 3.66, 8.26], [6.32, 2.93, 10.34], [5.06, 2.18, 12.39], [6.32, 2.93, 14.44], [5.05, 3.66, 16.51], [5.06, 2.19, 18.57], [6.32, 2.92, 20.64], [5.05, 3.65, 22.7], [5.06, -0.73, 2.07], [6.32, -1.46, 4.14], [5.05, -2.18, 6.2], [5.05, -0.73, 8.28], [6.3, -1.44, 10.35], [5.05, -2.16, 12.39], [6.31, -1.44, 14.43], [5.05, -0.73, 16.5], [5.05, -2.18, 18.57], [6.32, -1.46, 20.64], [5.06, -0.73, 22.7], [6.32, 1.46, 2.07], [7.58, 0.73, 4.14], [6.32, 0.0, 6.21], [6.32, 1.46, 8.28], [7.56, 0.72, 10.35], [7.56, 0.72, 14.43], [6.32, 1.46, 16.5], [6.32, 0.0, 18.56], [7.58, 0.73, 20.64], [6.32, 1.46, 22.7], [7.58, 3.65, 2.07], [8.85, 2.92, 4.13], [7.58, 2.19, 6.2], [7.58, 3.66, 8.26], [8.83, 2.91, 10.32], [7.55, 2.16, 12.39], [8.83, 2.91, 14.46], [7.58, 3.66, 16.51], [7.58, 2.19, 18.57], [8.85, 2.92, 20.64], [7.58, 3.65, 22.7], [7.58, -0.73, 2.07], [8.85, -1.46, 4.14], [7.58, -2.19, 6.2], [7.58, -0.73, 8.28], [8.84, -1.47, 10.34], [7.55, -2.15, 12.39], [8.84, -1.47, 14.44], [7.58, -0.73, 16.5], [7.58, -2.19, 18.57], [8.85, -1.46, 20.64], [7.58, -0.73, 22.7], [8.85, 1.46, 2.07], [10.11, 0.73, 4.13], [8.85, -0.0, 6.2], [8.84, 1.46, 8.26], [10.1, 0.73, 10.32], [8.81, 0.0, 12.39], [10.1, 0.73, 14.45], [8.84, 1.46, 16.52], [8.85, -0.0, 18.57], [10.11, 0.73, 20.64], [8.85, 1.46, 22.7], [10.11, 3.65, 2.07], [11.37, 2.92, 4.13], [10.11, 2.19, 6.2], [10.1, 3.65, 8.26], [11.36, 2.93, 10.34], [10.1, 2.18, 12.39], [11.36, 2.93, 14.44], [10.1, 3.65, 16.51], [10.11, 2.19, 18.58], [11.37, 2.92, 20.64], [10.11, 3.65, 22.7], [10.11, -0.73, 2.07], [11.38, -1.46, 4.13], [10.11, -2.19, 6.2], [10.11, -0.73, 8.26], [11.38, -1.46, 10.32], [10.11, -2.17, 12.39], [11.38, -1.46, 14.45], [10.11, -0.73, 16.51], [10.11, -2.19, 18.58], [11.38, -1.46, 20.64], [10.11, -0.73, 22.7], [11.38, 1.46, 2.07], [12.64, 0.73, 4.13], [11.37, 0.0, 6.2], [11.37, 1.46, 8.26], [12.63, 0.75, 10.32], [11.36, 0.01, 12.39], [12.63, 0.75, 14.45], [11.37, 1.46, 16.51], [11.37, 0.0, 18.58], [12.64, 0.73, 20.64], [11.38, 1.46, 22.7], [13.9, 1.46, 2.07], [15.17, 0.73, 4.13], [13.9, 0.0, 6.2], [13.9, 1.47, 8.26], [15.15, 0.75, 10.32], [13.88, 0.02, 12.39], [15.16, 0.75, 14.46], [13.9, 1.47, 16.52], [13.9, 0.0, 18.58], [15.17, 0.73, 20.64], [13.9, 1.46, 22.7], [1.25, 0.01, 12.39]], "top_of_the_easiest_route_A": [[1.26, 0.0, 0.0], [3.79, 0.0, 0.0], [5.06, 2.19, 0.0], [5.06, -2.19, 0.0], [6.32, 0.0, 0.0], [7.58, 2.19, 0.0], [7.58, -2.19, 0.0], [8.85, 0.0, 0.0], [10.11, 2.19, 0.0], [10.11, -2.19, 0.0], [11.38, 0.0, 0.0], [13.91, 0.0, 0.0], [1.26, 1.46, 2.07], [2.52, 0.73, 4.13], [1.26, 0.0, 6.2], [1.26, 1.47, 8.26], [2.54, 0.74, 10.3], [2.54, 0.74, 14.47], [1.26, 1.47, 16.52], [1.26, 0.0, 18.57], [2.52, 0.73, 20.64], [1.26, 1.46, 22.7], [3.79, 1.46, 2.07], [5.05, 0.73, 4.13], [3.78, -0.0, 6.2], [3.78, 1.48, 8.22], [5.04, 0.79, 10.24], [5.05, -0.17, 12.39], [5.04, 0.79, 14.54], [3.78, 1.48, 16.56], [3.78, 0.0, 18.58], [5.05, 0.73, 20.64], [3.79, 1.46, 22.7], [5.05, 3.65, 2.07], [6.32, 2.92, 4.13], [5.05, 2.2, 6.18], [5.05, 3.65, 8.25], [6.33, 2.92, 10.32], [5.04, 2.21, 12.39], [6.33, 2.92, 14.46], [5.05, 3.65, 16.52], [5.05, 2.2, 18.6], [6.32, 2.92, 20.65], [5.05, 3.65, 22.7], [5.05, -0.73, 2.07], [6.31, -1.46, 4.14], [5.05, -2.19, 6.21], [5.04, -0.73, 8.27], [6.27, -1.43, 10.39], [5.04, -2.44, 12.39], [6.27, -1.43, 14.39], [5.04, -0.73, 16.5], [5.05, -2.19, 18.57], [6.31, -1.46, 20.64], [5.05, -0.73, 22.7], [6.32, 1.46, 2.07], [7.58, 0.73, 4.13], [6.31, 0.0, 6.2], [6.32, 1.47, 8.24], [7.55, 0.72, 10.34], [7.55, 0.72, 14.43], [6.32, 1.47, 16.54], [6.31, 0.0, 18.57], [7.58, 0.73, 20.64], [6.32, 1.46, 22.7], [7.58, 3.65, 2.07], [8.85, 2.92, 4.13], [7.58, 2.2, 6.19], [7.58, 3.66, 8.26], [8.84, 2.91, 10.32], [7.56, 2.13, 12.39], [8.84, 2.91, 14.45], [7.58, 3.66, 16.52], [7.58, 2.2, 18.58], [8.85, 2.92, 20.64], [7.58, 3.65, 22.7], [7.58, -0.73, 2.07], [8.84, -1.46, 4.13], [7.58, -2.18, 6.2], [7.57, -0.73, 8.28], [8.83, -1.47, 10.34], [7.55, -2.2, 12.39], [8.83, -1.47, 14.44], [7.57, -0.73, 16.49], [7.58, -2.18, 18.57], [8.84, -1.46, 20.64], [7.58, -0.73, 22.7], [8.85, 1.46, 2.07], [10.1, 0.73, 4.14], [8.84, 0.0, 6.2], [8.83, 1.46, 8.26], [10.09, 0.73, 10.32], [8.78, -0.03, 12.39], [10.09, 0.73, 14.45], [8.83, 1.46, 16.52], [8.83, 0.0, 18.58], [10.1, 0.73, 20.64], [8.85, 1.46, 22.7], [10.11, 3.65, 2.07], [11.37, 2.92, 4.14], [10.11, 2.19, 6.21], [10.11, 3.65, 8.28], [11.37, 2.96, 10.41], [10.1, 2.12, 12.39], [11.37, 2.96, 14.37], [10.11, 3.65, 16.49], [10.11, 2.19, 18.57], [11.37, 2.92, 20.64], [10.11, 3.65, 22.7], [10.11, -0.73, 2.07], [11.37, -1.46, 4.13], [10.1, -2.18, 6.18], [10.1, -0.72, 8.26], [11.36, -1.46, 10.31], [10.11, -2.2, 12.39], [11.36, -1.46, 14.47], [10.1, -0.72, 16.52], [10.1, -2.18, 18.59], [11.37, -1.46, 20.65], [10.11, -0.73, 22.7], [11.37, 1.46, 2.07], [12.64, 0.73, 4.13], [11.37, 0.01, 6.2], [11.36, 1.47, 8.28], [12.63, 0.71, 10.3], [11.33, -0.07, 12.39], [12.63, 0.7, 14.47], [11.36, 1.47, 16.5], [11.37, 0.01, 18.58], [12.64, 0.73, 20.64], [11.37, 1.46, 22.7], [13.9, 1.46, 2.07], [15.17, 0.73, 4.13], [13.9, 0.01, 6.2], [13.9, 1.47, 8.27], [15.17, 0.74, 10.32], [13.95, -0.06, 12.39], [15.17, 0.74, 14.45], [13.9, 1.47, 16.5], [13.9, 0.01, 18.58], [15.17, 0.73, 20.64], [13.9, 1.46, 22.7], [1.38, -0.03, 12.39]]}, "run_times": ["search for forms and paths on the learned potential PET-MAD, 22 runs (107 to 145 atoms): 2 to 1,121 s each on 8 vCPUs (AMD EPYC, Intel Xeon).", "search for forms and paths on the learned potential PET-MAD, 2 runs (143 to 145 atoms): 352 to 4,196 s each on 16 vCPUs (AMD EPYC, Intel Xeon).", "force constants on the learned potential PET-MAD, from which DFT's optimiser starts, 19 runs (143 to 145 atoms): 44 to 363 s each on 8 vCPUs (AMD EPYC, Intel Xeon).", "r²SCAN relaxations of forms, paths and saddles in the DFT code, 24 runs (143 to 145 atoms): 10 to 191 s each on one H100.", "r²SCAN single point, with a search for lower electronic states, in the DFT code, 21 runs (107 to 145 atoms): 32 to 51 s each on one H100.", "PBEsol stresses of the perfect crystal, for its lattice, in the DFT code (1 atoms): 4 s on 16 vCPUs (AMD EPYC).", "PBEsol single point, with a search for lower electronic states, in the DFT code, 9 runs (143 to 145 atoms): 23 to 35 s each on one H100.", "RPBE stresses of the perfect crystal, for its lattice, in the DFT code (1 atoms): 5 s on 16 vCPUs (AMD EPYC).", "RPBE single point, with a search for lower electronic states, in the DFT code, 9 runs (143 to 145 atoms): 23 to 39 s each on one H100.", "r²SCAN single point, with a search for lower electronic states, in the DFT code, 2 runs (108 to 144 atoms): 371 to 880 s each on 16 vCPUs (AMD EPYC).", "PBEsol single point, with a search for lower electronic states, in the DFT code (144 atoms): 567 s on 16 vCPUs (AMD EPYC).", "RPBE single point, with a search for lower electronic states, in the DFT code (144 atoms): 441 s on 16 vCPUs (AMD EPYC).", "r²SCAN relaxations of forms, paths and saddles in the DFT code, 10 runs (107 to 108 atoms): 175 to 416 s each on 8 vCPUs (AMD EPYC 9755).", "PBEsol single point, with a search for lower electronic states, in the DFT code, 5 runs (107 to 108 atoms): 311 to 696 s each on 8 vCPUs (AMD EPYC, AMD EPYC 9755).", "RPBE single point, with a search for lower electronic states, in the DFT code, 5 runs (107 to 108 atoms): 339 to 701 s each on 8 vCPUs (AMD EPYC, AMD EPYC 9755)."]}